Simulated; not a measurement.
{"formula": "HfTiTe3", "space_group": "P2_1/m", "property": "altermagnetism and spin splitting", "method": {"name": "r²SCAN+rVV10", "program": "dft", "known_error": "Its classing of a given order agreed with a second analysis for all 137 antiferromagnets in our tests, so it is as sure as the calculated order and structure."}, "notes": ["The values leave out spin–orbit coupling.", "The remaining notes are on the crystal's structure and ground state.", "r²SCAN+rVV10 can give a metal moments that are too large, or that the real one lacks, and can choose the wrong order."], "caution": "The crystal's structure or ground state is in some doubt; see the notes after the results.", "structure": {"cell": {"a": 7.004, "b": 3.907, "c": 9.968, "beta": 104}, "sites": [["Hf", "2e", 0.2249, 0.25, 0.0012], ["Ti", "2e", 0.3792, 0.25, 0.3595], ["Te", "2e", 0.5167, 0.25, 0.8274], ["Te", "2e", 0.7618, 0.25, 0.497], ["Te", "2e", 0.9801, 0.25, 0.19]], "relaxed_in": "r²SCAN+rVV10", "starting_structure": "a calculated one from the Alexandria database"}, "values": {"is_altermagnet": false, "largest_spin_moment_within_a_sphere_μB": 0.86}, "ground_state": {"method": "r²SCAN+rVV10", "program": "dft", "energy_above_hull_meV_per_atom": 31, "magnetic_order": "antiferromagnetic", "kind_of_order_is_decided_in_this_method": false}, "notes_on_the_results": {"notes": ["In the calculated order, spins are parallel out to 6.54 Å, and opposed in all of the Ti–Ti pairs at 6.86 Å and in all at 7.00 Å. The real crystal's pattern can be another.", "It isn't an altermagnet, since a translation takes one spin's atoms to the other's, which makes the two spins' bands the same at every k-point. None of the orders that were searched is one.", "The remaining notes are on the crystal's structure and ground state.", "The magnetic order is undecided, since the lowest states are too close to rank with confidence."]}}